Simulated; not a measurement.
{"formula": "EuH2", "space_group": "P6_3/mmc", "property": "plasma frequency and Fermi velocity", "method": {"name": "r²SCAN", "program": "The DFT code and BoltzTraP2 26.3.1", "known_error": "In our tests on 28 metals, its plasma frequencies missed the measured ones by 13% in the median and were mostly too high, most of all in the magnets Fe and FeSn, at 1.7 and 2.6 times the measured."}, "notes": ["BoltzTraP2 interpolated the bands from 504 irreducible k-points. The sums over the Fermi surface are at 300 K, without spin–orbit coupling. The plasma frequency is Drude's, unscreened. All electrons are taken to have one mean free path λ, which isn't calculated. Correlations that make electrons heavier are left out.", "r²SCAN puts europium's filled 4f states too high, so the real crystal may be a semiconductor, with no Fermi surface.", "These are the figures of the magnetic order that is given, and can change much with that order.", "The remaining notes are on the crystal's structure and ground state.", "r²SCAN can make the volume of a compound of divalent Eu 5% too small.", "r²SCAN can choose the wrong magnetic order in a metal."], "caution": "Some of these results are doubtful; see the notes after them.", "values": {"plasma_frequency_eV": 1.05, "rms_fermi_velocity_1e5_m_per_s": 2.87, "resistivity_times_mean_free_path_1e-16_ohm_m2": 130, "lowest_plasma_frequency_eV": 0.81, "highest_plasma_frequency_eV": 1.16, "resistivity_times_mean_free_path_along_best_axis_1e-16_ohm_m2": 111, "resistivity_times_mean_free_path_along_worst_axis_1e-16_ohm_m2": 200, "spin_polarisation_of_current_percent": 100}, "structure": {"cell": {"a": 3.989, "c": 5.469}, "sites": [["Eu", "2c", "1/3", "2/3", 0.25], ["H", "2a", 0, 0, 0], ["H", "2d", "1/3", "2/3", 0.75]], "relaxed_in": "r²SCAN", "starting_structure": "a calculated one from the Open Quantum Materials Database"}, "ground_state": {"method": "r²SCAN", "program": "dft", "energy_above_hull_meV_per_atom": 35, "magnetic_order": "ferromagnetic"}, "notes_on_the_results": {"notes": ["The plasma frequency is 1.16 eV in the ab plane and 0.81 along c, with a root mean square of 1.05.", "The resistivity times λ is 111 × 10⁻¹⁶ Ω m² in the ab plane and 200 along c, with a harmonic mean of 130.", "The mean plasma frequency is 1.05 eV for the majority spin and 0.00 eV for the minority spin, which add in squares. In these sums the two spins have 0.06 and 0.00 states per eV and atom. With one relaxation time, the current's spin polarisation is 100%, in favour of the majority spin.", "In this method it has few carriers, whose number rests on a slight overlap of the bands, so these figures are only rough.", "The remaining notes are on the crystal's structure and ground state.", "The crystal lies 35 meV per atom above another structure of this formula, a measured one (COD 1521434) in space group Pnma.", "r²SCAN puts europium's filled 4f states too high, which often closes a gap, and then makes its magnetic order unreliable. In that functional the crystal's electrons nearly fill whole bands, so the real one may well be a semiconductor."]}, "run_times": {"this_property": ["r²SCAN single point with band energies (6 atoms, 1,323 k-points, bands at 95 k-points, spin-polarised): 17 s on 4 vCPUs (AMD EPYC).", "r²SCAN single point with band energies, 4 runs (6 atoms, 1,323 k-points, spin-polarised): from 7 s (bands at 231 k-points) to 10 s (bands at 504 k-points) on 16 vCPUs (AMD EPYC), summing to 33 s.", "BoltzTraP2, band interpolation and Boltzmann transport, 3 runs (6 atoms): from 9 s (10 bands, 95 irreducible k-points) to 10 s (12 bands, 504 irreducible k-points) on 4 vCPUs (Intel Xeon), summing to 29 s.", "Together these used 12 vCPU-minutes."]}}